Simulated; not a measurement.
{"material": "amorphous Be₀.₉La₀.₁O₁.₀₅ on GaN", "family": "amorphous insulators on GaN and silicon carbide", "design": {"channel": "GaN", "host": "Be", "guest": "La", "share": 0.1, "nitrogen": 0}, "what": "one periodic stack of amorphous Be₀.₉La₀.₁O₁.₀₅ and GaN(0001), with two interfaces", "formula": "Be68Ga120La8H18N120O89", "method": "Quenched from the melt with the learned potential PET-MAD, and partly relaxed in r²SCAN with the channel's inner planes held. The barriers use this stack's line-up, HSE06 edges for the channel, and dielectric-dependent PBE0 edges for the vibrating glass. The channel is two mirrored halves, whose backs are capped with hydrogen and face each other across a gap.", "check_against_measurements": {"summary": "Barriers for holes were compared with 18 photoemission values from three groups, mostly of simple oxides on GaN. A change of insulator within one group's values was 0.63 eV off, against 1.03 eV for predicting no change, but among the metal oxides alone it was hardly better than predicting no change. Barriers for electrons failed the same check (1.6 eV off, no better than no change), and oxynitrides, the interface's own dipole and the other properties are unchecked.", "properties": {"barrier for holes": {"bar": "missed, with an error in a change of 0.63 eV, where 0.5 was allowed and predicting no change gives 1.03", "least_change_taken_as_resolved": "0.65 eV"}}, "failed": {"barrier for electrons": "an error in a change of 1.63 eV, against a bar of 0.50 and 1.60 for predicting no change"}}, "known_limit": "Against 12 measured cases on GaN and SiC, ten of this method's conduction edges were within about 0.8 eV, as often high as low. MgO's was about 3 eV too low, and that of an oxide of Al and Ti 1.5 eV too high. So a change in the barrier for electrons between insulators was no better than predicting none.", "caveats": ["By our own rule, a cell is partly crystallised if its cations' strongest Bragg peak is over half a perfect crystal's. Glassy ones have 0.15 to 0.4 of it, and some lie between.", "The hybrid's gaps of these glasses can miss those of real films by about 2 eV either way. Silica's is 9.9 eV against a measured 8.9 (Afanas'ev and Stesmans, 2000), and MgO's barriers on GaN are 2.3 eV for holes and 0.1 for electrons, against a measured 1.2 and 2.8 (Supardan and colleagues, 2019)."], "quench_ps": 14.1, "partly_crystallised": false, "strongest_bragg_peak_of_the_cations": 0.162, "barriers_ev": {"electrons": 3.028, "holes": 1.325}, "r2scan_gap_at_one_k_point_ev": 2.407, "largest_force_left_ev_angstrom": 0.114, "structure_from_learned_potential": {"lattice_angstrom": [[9.567, 5.524, 0.0], [-9.567, 5.524, 0.0], [0.0, 0.0, 45.886]], "sites_fractional": [["Ga", 0.995, 0.4988, 0.613], ["Ga", 0.1615, 0.8311, 0.6104], ["Ga", 0.9892, 0.0024, 0.6135], ["Ga", 0.1751, 0.3348, 0.6131], ["Ga", 0.3248, 0.6617, 0.6097], ["Ga", 0.3265, 0.1579, 0.6109], ["Ga", 0.4998, 0.4987, 0.6123], ["Ga", 0.6574, 0.8283, 0.6099], ["Ga", 0.4939, 0.9951, 0.6102], ["Ga", 0.662, 0.3328, 0.6082], ["Ga", 0.8286, 0.6694, 0.612], ["Ga", 0.8275, 0.1689, 0.6103], ["N", 0.1588, 0.6628, 0.5969], ["N", 0.3291, 0.996, 0.5965], ["N", 0.1601, 0.163, 0.5983], ["N", 0.3351, 0.5008, 0.5974], ["N", 0.4922, 0.8289, 0.5963], ["N", 0.4909, 0.3284, 0.5974], ["N", 0.6629, 0.6655, 0.5963], ["N", 0.8241, 0.9989, 0.5977], ["N", 0.66, 0.1638, 0.5963], ["N", 0.832, 0.5025, 0.5976], ["N", 0.9963, 0.8383, 0.5988], ["N", 0.0028, 0.334, 0.5997], ["Ga", 0.1656, 0.6661, 0.5546], ["Ga", 0.333, 0.9996, 0.5544], ["Ga", 0.1654, 0.166, 0.5554], ["Ga", 0.3341, 0.5, 0.5549], ["Ga", 0.4992, 0.8327, 0.5543], ["Ga", 0.4981, 0.333, 0.5548], ["Ga", 0.6662, 0.6662, 0.5546], ["Ga", 0.8325, 0.9995, 0.5549], ["Ga", 0.6656, 0.1657, 0.5541], ["Ga", 0.8343, 0.5015, 0.5549], ["Ga", 0.9993, 0.8344, 0.5555], ["Ga", 0.0014, 0.3342, 0.5557], ["N", 0.0, 0.5, 0.5409], ["N", 0.1667, 0.8333, 0.5409], ["N", 0.0, 0.0, 0.5409], ["N", 0.1667, 0.3333, 0.5409], ["N", 0.3333, 0.6667, 0.5409], ["N", 0.3333, 0.1667, 0.5409], ["N", 0.5, 0.5, 0.5409], ["N", 0.6667, 0.8333, 0.5409], ["N", 0.5, 0.0, 0.5409], ["N", 0.6667, 0.3333, 0.5409], ["N", 0.8333, 0.6667, 0.5409], ["N", 0.8333, 0.1667, 0.5409], ["Ga", 0.0, 0.5, 0.4983], ["Ga", 0.1667, 0.8333, 0.4983], ["Ga", 0.0, 0.0, 0.4983], ["Ga", 0.1667, 0.3333, 0.4983], ["Ga", 0.3333, 0.6667, 0.4983], ["Ga", 0.3333, 0.1667, 0.4983], ["Ga", 0.5, 0.5, 0.4983], ["Ga", 0.6667, 0.8333, 0.4983], ["Ga", 0.5, 0.0, 0.4983], ["Ga", 0.6667, 0.3333, 0.4983], ["Ga", 0.8333, 0.6667, 0.4983], ["Ga", 0.8333, 0.1667, 0.4983], ["N", 0.1667, 0.6667, 0.4843], ["N", 0.3333, 1.0, 0.4843], ["N", 0.1667, 0.1667, 0.4843], ["N", 0.3333, 0.5, 0.4843], ["N", 0.5, 0.8333, 0.4843], ["N", 0.5, 0.3333, 0.4843], ["N", 0.6667, 0.6667, 0.4843], ["N", 0.8333, 1.0, 0.4843], ["N", 0.6667, 0.1667, 0.4843], ["N", 0.8333, 0.5, 0.4843], ["N", 0.0, 0.8333, 0.4843], ["N", 1.0, 0.3333, 0.4843], ["Ga", 0.1667, 0.6667, 0.4417], ["Ga", 0.3333, 1.0, 0.4417], ["Ga", 0.1667, 0.1667, 0.4417], ["Ga", 0.3333, 0.5, 0.4417], ["Ga", 0.5, 0.8333, 0.4417], ["Ga", 0.5, 0.3333, 0.4417], ["Ga", 0.6667, 0.6667, 0.4417], ["Ga", 0.8333, 1.0, 0.4417], ["Ga", 0.6667, 0.1667, 0.4417], ["Ga", 0.8333, 0.5, 0.4417], ["Ga", 0.0, 0.8333, 0.4417], ["Ga", 1.0, 0.3333, 0.4417], ["N", 0.0, 0.5, 0.4277], ["N", 0.1667, 0.8333, 0.4277], ["N", 0.0, 0.0, 0.4277], ["N", 0.1667, 0.3333, 0.4277], ["N", 0.3333, 0.6667, 0.4277], ["N", 0.3333, 0.1667, 0.4277], ["N", 0.5, 0.5, 0.4277], ["N", 0.6667, 0.8333, 0.4277], ["N", 0.5, 0.0, 0.4277], ["N", 0.6667, 0.3333, 0.4277], ["N", 0.8333, 0.6667, 0.4277], ["N", 0.8333, 0.1667, 0.4277], ["Ga", 0.0, 0.5, 0.3851], ["Ga", 0.1667, 0.8333, 0.3851], ["Ga", 0.0, 0.0, 0.3851], ["Ga", 0.1667, 0.3333, 0.3851], ["Ga", 0.3333, 0.6667, 0.3851], ["Ga", 0.3333, 0.1667, 0.3851], ["Ga", 0.5, 0.5, 0.3851], ["Ga", 0.6667, 0.8333, 0.3851], ["Ga", 0.5, 0.0, 0.3851], ["Ga", 0.6667, 0.3333, 0.3851], ["Ga", 0.8333, 0.6667, 0.3851], ["Ga", 0.8333, 0.1667, 0.3851], ["N", 0.1667, 0.6667, 0.3711], ["N", 0.3333, 1.0, 0.3711], ["N", 0.1667, 0.1667, 0.3711], ["N", 0.3333, 0.5, 0.3711], ["N", 0.5, 0.8333, 0.3711], ["N", 0.5, 0.3333, 0.3711], ["N", 0.6667, 0.6667, 0.3711], ["N", 0.8333, 1.0, 0.3711], ["N", 0.6667, 0.1667, 0.3711], ["N", 0.8333, 0.5, 0.3711], ["N", 0.0, 0.8333, 0.3711], ["N", 1.0, 0.3333, 0.3711], ["H", 0.3333, 1.0, 0.3489], ["H", 0.1667, 0.1667, 0.3489], ["H", 0.3333, 0.5, 0.3489], ["H", 0.5, 0.8333, 0.3489], ["H", 0.6667, 0.6667, 0.3489], ["H", 0.6667, 0.1667, 0.3489], ["H", 0.8333, 0.5, 0.3489], ["H", 0.0, 0.8333, 0.3489], ["H", 1.0, 0.3333, 0.3489], ["Ga", 0.0026, 0.5008, 0.0022], ["Ga", 0.1669, 0.8338, 0.0009], ["Ga", 0.0077, 0.0, 0.0006], ["Ga", 0.1776, 0.338, 0.9998], ["Ga", 0.3324, 0.6685, 0.0003], ["Ga", 0.334, 0.1651, 0.9987], ["Ga", 0.5099, 0.4974, 0.9992], ["Ga", 0.6661, 0.8285, 0.9985], ["Ga", 0.5007, 0.9972, 0.9983], ["Ga", 0.6737, 0.3331, 0.0013], ["Ga", 0.8415, 0.6685, 0.0029], ["Ga", 0.8374, 0.1676, 0.0002], ["N", 0.1669, 0.6673, 0.0151], ["N", 0.3362, 0.0012, 0.0134], ["N", 0.1701, 0.1688, 0.0141], ["N", 0.3452, 0.5066, 0.0135], ["N", 0.5021, 0.8325, 0.0134], ["N", 0.503, 0.3291, 0.0135], ["N", 0.6708, 0.6651, 0.0136], ["N", 0.8363, 0.998, 0.0123], ["N", 0.6672, 0.1628, 0.0134], ["N", 0.8366, 0.4987, 0.016], ["N", 0.0045, 0.8362, 0.016], ["N", 0.0074, 0.3345, 0.0136], ["Ga", 0.1669, 0.6671, 0.0572], ["Ga", 0.3342, 0.0007, 0.0561], ["Ga", 0.1674, 0.167, 0.0565], ["Ga", 0.3353, 0.5013, 0.0562], ["Ga", 0.5004, 0.8335, 0.0561], ["Ga", 0.4999, 0.3325, 0.0563], ["Ga", 0.6665, 0.6664, 0.0565], ["Ga", 0.8336, 0.9993, 0.0559], ["Ga", 0.666, 0.1655, 0.0563], ["Ga", 0.8337, 0.4997, 0.0577], ["Ga", 0.0011, 0.8341, 0.0576], ["Ga", 0.0014, 0.3333, 0.0565], ["N", 0.0, 0.5, 0.0705], ["N", 0.1667, 0.8333, 0.0705], ["N", 0.0, 0.0, 0.0705], ["N", 0.1667, 0.3333, 0.0705], ["N", 0.3333, 0.6667, 0.0705], ["N", 0.3333, 0.1667, 0.0705], ["N", 0.5, 0.5, 0.0705], ["N", 0.6667, 0.8333, 0.0705], ["N", 0.5, 0.0, 0.0705], ["N", 0.6667, 0.3333, 0.0705], ["N", 0.8333, 0.6667, 0.0705], ["N", 0.8333, 0.1667, 0.0705], ["Ga", 0.0, 0.5, 0.1132], ["Ga", 0.1667, 0.8333, 0.1132], ["Ga", 0.0, 0.0, 0.1132], ["Ga", 0.1667, 0.3333, 0.1132], ["Ga", 0.3333, 0.6667, 0.1132], ["Ga", 0.3333, 0.1667, 0.1132], ["Ga", 0.5, 0.5, 0.1132], ["Ga", 0.6667, 0.8333, 0.1132], ["Ga", 0.5, 0.0, 0.1132], ["Ga", 0.6667, 0.3333, 0.1132], ["Ga", 0.8333, 0.6667, 0.1132], ["Ga", 0.8333, 0.1667, 0.1132], ["N", 0.1667, 0.6667, 0.1272], ["N", 0.3333, 1.0, 0.1272], ["N", 0.1667, 0.1667, 0.1272], ["N", 0.3333, 0.5, 0.1272], ["N", 0.5, 0.8333, 0.1272], ["N", 0.5, 0.3333, 0.1272], ["N", 0.6667, 0.6667, 0.1272], ["N", 0.8333, 1.0, 0.1272], ["N", 0.6667, 0.1667, 0.1272], ["N", 0.8333, 0.5, 0.1272], ["N", 0.0, 0.8333, 0.1272], ["N", 1.0, 0.3333, 0.1272], ["Ga", 0.1667, 0.6667, 0.1698], ["Ga", 0.3333, 1.0, 0.1698], ["Ga", 0.1667, 0.1667, 0.1698], ["Ga", 0.3333, 0.5, 0.1698], ["Ga", 0.5, 0.8333, 0.1698], ["Ga", 0.5, 0.3333, 0.1698], ["Ga", 0.6667, 0.6667, 0.1698], ["Ga", 0.8333, 1.0, 0.1698], ["Ga", 0.6667, 0.1667, 0.1698], ["Ga", 0.8333, 0.5, 0.1698], ["Ga", 0.0, 0.8333, 0.1698], ["Ga", 1.0, 0.3333, 0.1698], ["N", 0.0, 0.5, 0.1838], ["N", 0.1667, 0.8333, 0.1838], ["N", 0.0, 0.0, 0.1838], ["N", 0.1667, 0.3333, 0.1838], ["N", 0.3333, 0.6667, 0.1838], ["N", 0.3333, 0.1667, 0.1838], ["N", 0.5, 0.5, 0.1838], ["N", 0.6667, 0.8333, 0.1838], ["N", 0.5, 0.0, 0.1838], ["N", 0.6667, 0.3333, 0.1838], ["N", 0.8333, 0.6667, 0.1838], ["N", 0.8333, 0.1667, 0.1838], ["Ga", 0.0, 0.5, 0.2264], ["Ga", 0.1667, 0.8333, 0.2264], ["Ga", 0.0, 0.0, 0.2264], ["Ga", 0.1667, 0.3333, 0.2264], ["Ga", 0.3333, 0.6667, 0.2264], ["Ga", 0.3333, 0.1667, 0.2264], ["Ga", 0.5, 0.5, 0.2264], ["Ga", 0.6667, 0.8333, 0.2264], ["Ga", 0.5, 0.0, 0.2264], ["Ga", 0.6667, 0.3333, 0.2264], ["Ga", 0.8333, 0.6667, 0.2264], ["Ga", 0.8333, 0.1667, 0.2264], ["N", 0.1667, 0.6667, 0.2404], ["N", 0.3333, 1.0, 0.2404], ["N", 0.1667, 0.1667, 0.2404], ["N", 0.3333, 0.5, 0.2404], ["N", 0.5, 0.8333, 0.2404], ["N", 0.5, 0.3333, 0.2404], ["N", 0.6667, 0.6667, 0.2404], ["N", 0.8333, 1.0, 0.2404], ["N", 0.6667, 0.1667, 0.2404], ["N", 0.8333, 0.5, 0.2404], ["N", 0.0, 0.8333, 0.2404], ["N", 1.0, 0.3333, 0.2404], ["H", 0.3333, 1.0, 0.2626], ["H", 0.1667, 0.1667, 0.2626], ["H", 0.3333, 0.5, 0.2626], ["H", 0.5, 0.8333, 0.2626], ["H", 0.6667, 0.6667, 0.2626], ["H", 0.6667, 0.1667, 0.2626], ["H", 0.8333, 0.5, 0.2626], ["H", 0.0, 0.8333, 0.2626], ["H", 1.0, 0.3333, 0.2626], ["O", 0.8145, 0.691, 0.6512], ["Be", 0.5016, 0.4916, 0.7728], ["O", 0.5471, 0.8132, 0.7636], ["O", 0.332, 0.8544, 0.9157], ["O", 0.384, 0.5366, 0.7789], ["La", 0.2144, 0.1253, 0.8022], ["O", 0.0428, 0.8778, 0.8609], ["O", 0.8243, 0.9314, 0.7438], ["O", 0.7826, 0.8268, 0.8432], ["O", 0.8862, 0.6723, 0.9643], ["O", 0.4042, 0.7512, 0.8666], ["Be", 0.4491, 0.8597, 0.7506], ["Be", 0.4161, 0.6212, 0.8479], ["Be", 0.0113, 0.8173, 0.9496], ["O", 0.2907, 0.6773, 0.9605], ["O", 0.9942, 0.4941, 0.96], ["Be", 0.2596, 0.4772, 0.6734], ["Be", 0.5231, 0.6883, 0.7861], ["Be", 0.7785, 0.675, 0.7666], ["Be", 0.0737, 0.7792, 0.7713], ["Be", 0.2664, 0.4951, 0.8007], ["O", 0.4599, 0.0037, 0.7447], ["O", 0.2356, 0.3317, 0.7296], ["La", 0.1879, 0.7726, 0.8774], ["O", 0.6181, 0.9553, 0.8488], ["Be", 0.8183, 0.3848, 0.7418], ["O", 0.4602, 0.5445, 0.8726], ["Be", 0.8123, 0.0661, 0.7252], ["Be", 0.2987, 0.8343, 0.9497], ["Be", 0.3768, 0.4589, 0.7233], ["La", 0.8414, 0.0011, 0.9322], ["O", 0.4662, 0.3305, 0.78], ["O", 0.7688, 0.9979, 0.6931], ["Be", 0.8141, 0.6725, 0.9124], ["Be", 0.2413, 0.2136, 0.664], ["O", 0.2557, 0.353, 0.6507], ["O", 0.7503, 0.9698, 0.7996], ["Be", 0.2277, 0.799, 0.7165], ["O", 0.661, 0.4447, 0.6959], ["Be", 0.4919, 0.9909, 0.6852], ["O", 0.7254, 0.3729, 0.9617], ["Be", 0.0334, 0.3708, 0.9029], ["Be", 0.4981, 0.3159, 0.7467], ["Be", 0.3893, 0.0566, 0.7238], ["O", 0.1768, 0.9144, 0.7928], ["La", 0.4795, 0.6483, 0.9259], ["O", 0.6115, 0.7922, 0.6497], ["O", 0.1598, 0.0658, 0.9088], ["O", 0.9536, 0.0348, 0.6526], ["Be", 0.1513, 0.5576, 0.9464], ["O", 0.1465, 0.6842, 0.7835], ["Be", 0.3622, 0.3398, 0.9486], ["Be", 0.5386, 0.2837, 0.8035], ["Be", 0.84, 0.0723, 0.6653], ["O", 0.3288, 0.9549, 0.6964], ["La", 0.1346, 0.5032, 0.7383], ["Be", 0.8075, 0.8132, 0.7203], ["Be", 0.3494, 0.3934, 0.8833], ["O", 0.4619, 0.9614, 0.9592], ["O", 0.3602, 0.5597, 0.7016], ["O", 0.8831, 0.3418, 0.9137], ["O", 0.7794, 0.5164, 0.9202], ["Be", 0.6936, 0.3924, 0.8475], ["O", 0.1733, 0.5005, 0.918], ["O", 0.1729, 0.8208, 0.6506], ["Be", 0.7285, 0.1065, 0.7909], ["O", 0.7279, 0.0886, 0.7534], ["O", 0.2151, 0.2854, 0.8675], ["Be", 0.1937, 0.3675, 0.9287], ["O", 0.6011, 0.9368, 0.908], ["Be", 0.6294, 0.2921, 0.7077], ["O", 0.9653, 0.8899, 0.703], ["O", 0.6579, 0.8119, 0.9587], ["O", 0.684, 0.681, 0.9035], ["Be", 0.1712, 0.6749, 0.6619], ["Be", 0.9926, 0.4315, 0.6825], ["O", 0.3095, 0.6576, 0.6511], ["Be", 0.2811, 0.9686, 0.6643], ["O", 0.9187, 0.7286, 0.7816], ["O", 0.6405, 0.6324, 0.783], ["Be", 0.0114, 0.0174, 0.683], ["O", 0.8393, 0.183, 0.9604], ["O", 0.293, 0.1142, 0.651], ["O", 0.9047, 0.4274, 0.711], ["O", 0.3165, 0.1819, 0.9584], ["O", 0.151, 0.1545, 0.6916], ["O", 0.3214, 0.7424, 0.7339], ["O", 0.1476, 0.6684, 0.6955], ["O", 0.0577, 0.2432, 0.9144], ["O", 0.7995, 0.1739, 0.6506], ["Be", 0.8442, 0.4429, 0.8958], ["O", 0.9803, 0.5773, 0.8793], ["Be", 0.618, 0.5881, 0.8758], ["Be", 0.6644, 0.6732, 0.6617], ["Be", 0.3994, 0.711, 0.7094], ["La", 0.8313, 0.1556, 0.8596], ["Be", 0.6875, 0.2121, 0.6625], ["Be", 0.8299, 0.3802, 0.8032], ["O", 0.9409, 0.0216, 0.8843], ["O", 0.2737, 0.5074, 0.8338], ["O", 0.1629, 0.8375, 0.9602], ["O", 0.0362, 0.3779, 0.8657], ["O", 0.9698, 0.1843, 0.7251], ["O", 0.0124, 0.5257, 0.6535], ["Be", 0.4645, 0.8321, 0.8342], ["Be", 0.462, 0.0484, 0.8128], ["O", 0.5012, 0.8421, 0.6921], ["O", 0.9033, 0.4371, 0.7699], ["O", 0.2379, 0.3731, 0.9618], ["O", 0.3846, 0.1925, 0.7268], ["Be", 0.9905, 0.0896, 0.7489], ["O", 0.347, 0.3872, 0.9167], ["Be", 0.4644, 0.8026, 0.6581], ["O", 0.9628, 0.8025, 0.916], ["O", 0.6781, 0.5136, 0.8589], ["Be", 0.6206, 0.4262, 0.6636], ["O", 0.7871, 0.6623, 0.7331], ["La", 0.9251, 0.6543, 0.692], ["Be", 0.1728, 0.3886, 0.854], ["O", 0.9958, 0.0662, 0.8298], ["O", 0.5305, 0.4651, 0.9578], ["Be", 0.7038, 0.93, 0.7644], ["O", 0.9588, 0.5076, 0.8228], ["O", 0.6014, 0.1563, 0.6907], ["Be", 0.2423, 0.8243, 0.7996], ["Be", 0.043, 0.5332, 0.7941], ["Be", 0.1108, 0.1661, 0.8926], ["O", 0.7809, 0.3453, 0.8653], ["O", 0.512, 0.471, 0.7355], ["Be", 0.1032, 0.2645, 0.7067], ["Be", 0.9554, 0.462, 0.8554], ["Be", 0.179, 0.074, 0.9421], ["O", 0.1048, 0.3909, 0.6876], ["O", 0.555, 0.5111, 0.651], ["Be", 0.8714, 0.5342, 0.9513], ["O", 0.4705, 0.9536, 0.6497], ["La", 0.8641, 0.6795, 0.8294], ["O", 0.8527, 0.2394, 0.8082], ["O", 0.0289, 0.9803, 0.9602], ["Be", 0.6488, 0.8462, 0.6863], ["O", 0.3695, 0.8846, 0.8203], ["O", 0.1107, 0.8123, 0.7358], ["Be", 0.6767, 0.8582, 0.8273], ["O", 0.1209, 0.0619, 0.7459], ["O", 0.5895, 0.1107, 0.7925], ["O", 0.6646, 0.3279, 0.6481], ["Be", 0.4867, 0.9438, 0.9267], ["O", 0.4229, 0.158, 0.8218], ["Be", 0.6534, 0.4436, 0.9445], ["Be", 0.0343, 0.9308, 0.8937], ["Be", 0.8595, 0.3204, 0.9466], ["Be", 0.5438, 0.881, 0.8773], ["Be", 0.6446, 0.5648, 0.7162], ["Be", 0.6017, 0.1234, 0.757], ["Be", 0.9895, 0.2792, 0.7906], ["Be", 0.9108, 0.0469, 0.803], ["O", 0.1129, 0.4293, 0.7889], ["Be", 0.0695, 0.9234, 0.7298], ["O", 0.6922, 0.3785, 0.8137], ["O", 0.6488, 0.2918, 0.7418], ["O", 0.5178, 0.732, 0.8208], ["O", 0.6727, 0.718, 0.6963], ["Be", 0.2366, 0.1858, 0.7259], ["O", 0.0061, 0.1555, 0.7803], ["Be", 0.9366, 0.9464, 0.8535]]}, "structure_after_r2scan": {"lattice_angstrom": [[9.567, 5.524, 0.0], [-9.567, 5.524, 0.0], [0.0, 0.0, 45.886]], "sites_fractional": [["Ga", 0.9967, 0.5001, 0.6131], ["Ga", 0.1628, 0.8325, 0.6105], ["Ga", 0.9907, 0.0036, 0.6135], ["Ga", 0.1766, 0.3361, 0.6131], ["Ga", 0.3268, 0.6638, 0.6096], ["Ga", 0.3281, 0.1589, 0.6109], ["Ga", 0.5012, 0.4998, 0.6125], ["Ga", 0.6591, 0.8293, 0.6099], ["Ga", 0.4963, 0.9966, 0.6101], ["Ga", 0.6635, 0.3338, 0.6082], ["Ga", 0.83, 0.6706, 0.612], ["Ga", 0.8293, 0.1702, 0.6104], ["N", 0.1602, 0.6644, 0.5968], ["N", 0.3307, 0.9969, 0.5965], ["N", 0.162, 0.1644, 0.5983], ["N", 0.3363, 0.5021, 0.5974], ["N", 0.4942, 0.8303, 0.5961], ["N", 0.4924, 0.3295, 0.5974], ["N", 0.6641, 0.6663, 0.5963], ["N", 0.8259, 0.0001, 0.5977], ["N", 0.6621, 0.1654, 0.5962], ["N", 0.8335, 0.5035, 0.5977], ["N", 0.9979, 0.8395, 0.5987], ["N", 0.0046, 0.3353, 0.5996], ["Ga", 0.1656, 0.6663, 0.5547], ["Ga", 0.3332, 0.9997, 0.5545], ["Ga", 0.1655, 0.1662, 0.5555], ["Ga", 0.3343, 0.5002, 0.555], ["Ga", 0.4994, 0.8329, 0.5543], ["Ga", 0.4983, 0.3331, 0.5549], ["Ga", 0.6663, 0.6663, 0.5546], ["Ga", 0.8326, 0.9997, 0.555], ["Ga", 0.6658, 0.1659, 0.5542], ["Ga", 0.8346, 0.5017, 0.5551], ["Ga", 0.9995, 0.8346, 0.5556], ["Ga", 0.0017, 0.3345, 0.5558], ["N", 0.0, 0.5, 0.5409], ["N", 0.1667, 0.8333, 0.5409], ["N", 0.0, 0.0, 0.5409], ["N", 0.1667, 0.3333, 0.5409], ["N", 0.3333, 0.6667, 0.5409], ["N", 0.3333, 0.1667, 0.5409], ["N", 0.5, 0.5, 0.5409], ["N", 0.6667, 0.8333, 0.5409], ["N", 0.5, 0.0, 0.5409], ["N", 0.6667, 0.3333, 0.5409], ["N", 0.8333, 0.6667, 0.5409], ["N", 0.8333, 0.1667, 0.5409], ["Ga", 0.0, 0.5, 0.4983], ["Ga", 0.1667, 0.8333, 0.4983], ["Ga", 0.0, 0.0, 0.4983], ["Ga", 0.1667, 0.3333, 0.4983], ["Ga", 0.3333, 0.6667, 0.4983], ["Ga", 0.3333, 0.1667, 0.4983], ["Ga", 0.5, 0.5, 0.4983], ["Ga", 0.6667, 0.8333, 0.4983], ["Ga", 0.5, 0.0, 0.4983], ["Ga", 0.6667, 0.3333, 0.4983], ["Ga", 0.8333, 0.6667, 0.4983], ["Ga", 0.8333, 0.1667, 0.4983], ["N", 0.1667, 0.6667, 0.4843], ["N", 0.3333, 1.0, 0.4843], ["N", 0.1667, 0.1667, 0.4843], ["N", 0.3333, 0.5, 0.4843], ["N", 0.5, 0.8333, 0.4843], ["N", 0.5, 0.3333, 0.4843], ["N", 0.6667, 0.6667, 0.4843], ["N", 0.8333, 1.0, 0.4843], ["N", 0.6667, 0.1667, 0.4843], ["N", 0.8333, 0.5, 0.4843], ["N", 0.0, 0.8333, 0.4843], ["N", 1.0, 0.3333, 0.4843], ["Ga", 0.1667, 0.6667, 0.4417], ["Ga", 0.3333, 1.0, 0.4417], ["Ga", 0.1667, 0.1667, 0.4417], ["Ga", 0.3333, 0.5, 0.4417], ["Ga", 0.5, 0.8333, 0.4417], ["Ga", 0.5, 0.3333, 0.4417], ["Ga", 0.6667, 0.6667, 0.4417], ["Ga", 0.8333, 1.0, 0.4417], ["Ga", 0.6667, 0.1667, 0.4417], ["Ga", 0.8333, 0.5, 0.4417], ["Ga", 0.0, 0.8333, 0.4417], ["Ga", 1.0, 0.3333, 0.4417], ["N", 0.0, 0.5, 0.4277], ["N", 0.1667, 0.8333, 0.4277], ["N", 0.0, 0.0, 0.4277], ["N", 0.1667, 0.3333, 0.4277], ["N", 0.3333, 0.6667, 0.4277], ["N", 0.3333, 0.1667, 0.4277], ["N", 0.5, 0.5, 0.4277], ["N", 0.6667, 0.8333, 0.4277], ["N", 0.5, 0.0, 0.4277], ["N", 0.6667, 0.3333, 0.4277], ["N", 0.8333, 0.6667, 0.4277], ["N", 0.8333, 0.1667, 0.4277], ["Ga", 0.0, 0.5, 0.3851], ["Ga", 0.1667, 0.8333, 0.3851], ["Ga", 0.0, 0.0, 0.3851], ["Ga", 0.1667, 0.3333, 0.3851], ["Ga", 0.3333, 0.6667, 0.3851], ["Ga", 0.3333, 0.1667, 0.3851], ["Ga", 0.5, 0.5, 0.3851], ["Ga", 0.6667, 0.8333, 0.3851], ["Ga", 0.5, 0.0, 0.3851], ["Ga", 0.6667, 0.3333, 0.3851], ["Ga", 0.8333, 0.6667, 0.3851], ["Ga", 0.8333, 0.1667, 0.3851], ["N", 0.1667, 0.6667, 0.3711], ["N", 0.3333, 1.0, 0.3711], ["N", 0.1667, 0.1667, 0.3711], ["N", 0.3333, 0.5, 0.3711], ["N", 0.5, 0.8333, 0.3711], ["N", 0.5, 0.3333, 0.3711], ["N", 0.6667, 0.6667, 0.3711], ["N", 0.8333, 1.0, 0.3711], ["N", 0.6667, 0.1667, 0.3711], ["N", 0.8333, 0.5, 0.3711], ["N", 0.0, 0.8333, 0.3711], ["N", 1.0, 0.3333, 0.3711], ["H", 0.3333, 1.0, 0.3489], ["H", 0.1667, 0.1667, 0.3489], ["H", 0.3333, 0.5, 0.3489], ["H", 0.5, 0.8333, 0.3489], ["H", 0.6667, 0.6667, 0.3489], ["H", 0.6667, 0.1667, 0.3489], ["H", 0.8333, 0.5, 0.3489], ["H", 0.0, 0.8333, 0.3489], ["H", 1.0, 0.3333, 0.3489], ["Ga", 0.0015, 0.4997, 0.0022], ["Ga", 0.1664, 0.8339, 0.0005], ["Ga", 0.0074, 0.0002, 0.0007], ["Ga", 0.1762, 0.3373, 0.0], ["Ga", 0.3316, 0.6687, 0.0002], ["Ga", 0.3334, 0.1654, 0.9986], ["Ga", 0.5084, 0.4981, 0.9992], ["Ga", 0.6647, 0.828, 0.9984], ["Ga", 0.5001, 0.9973, 0.998], ["Ga", 0.672, 0.3344, 0.0016], ["Ga", 0.8414, 0.6681, 0.0029], ["Ga", 0.8373, 0.1674, 0.0], ["N", 0.1659, 0.6672, 0.0149], ["N", 0.3357, 0.0012, 0.0133], ["N", 0.1699, 0.1687, 0.0143], ["N", 0.3439, 0.5068, 0.0135], ["N", 0.5011, 0.8327, 0.0135], ["N", 0.5013, 0.3297, 0.0138], ["N", 0.6708, 0.6651, 0.0136], ["N", 0.8354, 0.9975, 0.0124], ["N", 0.6672, 0.1636, 0.0131], ["N", 0.8371, 0.499, 0.0163], ["N", 0.0046, 0.8362, 0.0159], ["N", 0.0066, 0.3343, 0.0139], ["Ga", 0.1666, 0.6671, 0.057], ["Ga", 0.334, 0.0007, 0.0559], ["Ga", 0.1673, 0.167, 0.0565], ["Ga", 0.3353, 0.5015, 0.0562], ["Ga", 0.5002, 0.8335, 0.056], ["Ga", 0.4995, 0.3326, 0.0563], ["Ga", 0.6665, 0.6664, 0.0563], ["Ga", 0.8335, 0.9992, 0.0558], ["Ga", 0.6659, 0.1655, 0.0561], ["Ga", 0.8339, 0.4999, 0.0578], ["Ga", 0.0011, 0.8341, 0.0575], ["Ga", 0.0012, 0.3333, 0.0565], ["N", 0.0, 0.5, 0.0705], ["N", 0.1667, 0.8333, 0.0705], ["N", 0.0, 0.0, 0.0705], ["N", 0.1667, 0.3333, 0.0705], ["N", 0.3333, 0.6667, 0.0705], ["N", 0.3333, 0.1667, 0.0705], ["N", 0.5, 0.5, 0.0705], ["N", 0.6667, 0.8333, 0.0705], ["N", 0.5, 0.0, 0.0705], ["N", 0.6667, 0.3333, 0.0705], ["N", 0.8333, 0.6667, 0.0705], ["N", 0.8333, 0.1667, 0.0705], ["Ga", 0.0, 0.5, 0.1132], ["Ga", 0.1667, 0.8333, 0.1132], ["Ga", 0.0, 0.0, 0.1132], ["Ga", 0.1667, 0.3333, 0.1132], ["Ga", 0.3333, 0.6667, 0.1132], ["Ga", 0.3333, 0.1667, 0.1132], ["Ga", 0.5, 0.5, 0.1132], ["Ga", 0.6667, 0.8333, 0.1132], ["Ga", 0.5, 0.0, 0.1132], ["Ga", 0.6667, 0.3333, 0.1132], ["Ga", 0.8333, 0.6667, 0.1132], ["Ga", 0.8333, 0.1667, 0.1132], ["N", 0.1667, 0.6667, 0.1272], ["N", 0.3333, 1.0, 0.1272], ["N", 0.1667, 0.1667, 0.1272], ["N", 0.3333, 0.5, 0.1272], ["N", 0.5, 0.8333, 0.1272], ["N", 0.5, 0.3333, 0.1272], ["N", 0.6667, 0.6667, 0.1272], ["N", 0.8333, 1.0, 0.1272], ["N", 0.6667, 0.1667, 0.1272], ["N", 0.8333, 0.5, 0.1272], ["N", 0.0, 0.8333, 0.1272], ["N", 1.0, 0.3333, 0.1272], ["Ga", 0.1667, 0.6667, 0.1698], ["Ga", 0.3333, 1.0, 0.1698], ["Ga", 0.1667, 0.1667, 0.1698], ["Ga", 0.3333, 0.5, 0.1698], ["Ga", 0.5, 0.8333, 0.1698], ["Ga", 0.5, 0.3333, 0.1698], ["Ga", 0.6667, 0.6667, 0.1698], ["Ga", 0.8333, 1.0, 0.1698], ["Ga", 0.6667, 0.1667, 0.1698], ["Ga", 0.8333, 0.5, 0.1698], ["Ga", 0.0, 0.8333, 0.1698], ["Ga", 1.0, 0.3333, 0.1698], ["N", 0.0, 0.5, 0.1838], ["N", 0.1667, 0.8333, 0.1838], ["N", 0.0, 0.0, 0.1838], ["N", 0.1667, 0.3333, 0.1838], ["N", 0.3333, 0.6667, 0.1838], ["N", 0.3333, 0.1667, 0.1838], ["N", 0.5, 0.5, 0.1838], ["N", 0.6667, 0.8333, 0.1838], ["N", 0.5, 0.0, 0.1838], ["N", 0.6667, 0.3333, 0.1838], ["N", 0.8333, 0.6667, 0.1838], ["N", 0.8333, 0.1667, 0.1838], ["Ga", 0.0, 0.5, 0.2264], ["Ga", 0.1667, 0.8333, 0.2264], ["Ga", 0.0, 0.0, 0.2264], ["Ga", 0.1667, 0.3333, 0.2264], ["Ga", 0.3333, 0.6667, 0.2264], ["Ga", 0.3333, 0.1667, 0.2264], ["Ga", 0.5, 0.5, 0.2264], ["Ga", 0.6667, 0.8333, 0.2264], ["Ga", 0.5, 0.0, 0.2264], ["Ga", 0.6667, 0.3333, 0.2264], ["Ga", 0.8333, 0.6667, 0.2264], ["Ga", 0.8333, 0.1667, 0.2264], ["N", 0.1667, 0.6667, 0.2404], ["N", 0.3333, 1.0, 0.2404], ["N", 0.1667, 0.1667, 0.2404], ["N", 0.3333, 0.5, 0.2404], ["N", 0.5, 0.8333, 0.2404], ["N", 0.5, 0.3333, 0.2404], ["N", 0.6667, 0.6667, 0.2404], ["N", 0.8333, 1.0, 0.2404], ["N", 0.6667, 0.1667, 0.2404], ["N", 0.8333, 0.5, 0.2404], ["N", 0.0, 0.8333, 0.2404], ["N", 1.0, 0.3333, 0.2404], ["H", 0.3333, 1.0, 0.2626], ["H", 0.1667, 0.1667, 0.2626], ["H", 0.3333, 0.5, 0.2626], ["H", 0.5, 0.8333, 0.2626], ["H", 0.6667, 0.6667, 0.2626], ["H", 0.6667, 0.1667, 0.2626], ["H", 0.8333, 0.5, 0.2626], ["H", 0.0, 0.8333, 0.2626], ["H", 1.0, 0.3333, 0.2626], ["O", 0.8163, 0.6938, 0.651], ["Be", 0.51, 0.4958, 0.7727], ["O", 0.5521, 0.8167, 0.7635], ["O", 0.3336, 0.8526, 0.9153], ["O", 0.3904, 0.5402, 0.7782], ["La", 0.2222, 0.1307, 0.8013], ["O", 0.0377, 0.8715, 0.8613], ["O", 0.8278, 0.9323, 0.7439], ["O", 0.7828, 0.8288, 0.843], ["O", 0.8887, 0.6702, 0.9645], ["O", 0.4081, 0.7521, 0.8663], ["Be", 0.4546, 0.8629, 0.7501], ["Be", 0.418, 0.621, 0.8479], ["Be", 0.0095, 0.815, 0.9496], ["O", 0.2889, 0.676, 0.9605], ["O", 0.9919, 0.4861, 0.9598], ["Be", 0.2609, 0.4714, 0.6745], ["Be", 0.528, 0.6921, 0.7859], ["Be", 0.7877, 0.6855, 0.7657], ["Be", 0.0827, 0.7875, 0.7708], ["Be", 0.272, 0.4975, 0.8001], ["O", 0.4655, 0.0067, 0.7442], ["O", 0.2399, 0.3337, 0.73], ["La", 0.1882, 0.7785, 0.8757], ["O", 0.619, 0.9584, 0.8483], ["Be", 0.8231, 0.389, 0.7419], ["O", 0.4576, 0.5424, 0.873], ["Be", 0.8154, 0.0682, 0.7251], ["Be", 0.2986, 0.8355, 0.9491], ["Be", 0.3813, 0.4615, 0.7239], ["La", 0.8404, 0.9916, 0.9316], ["O", 0.475, 0.3354, 0.7802], ["O", 0.7702, 0.9996, 0.693], ["Be", 0.8112, 0.6703, 0.9125], ["Be", 0.2445, 0.2158, 0.6641], ["O", 0.2577, 0.3544, 0.6508], ["O", 0.7549, 0.9743, 0.7997], ["Be", 0.2325, 0.8015, 0.7162], ["O", 0.6651, 0.4473, 0.6956], ["Be", 0.4955, 0.994, 0.6849], ["O", 0.7169, 0.3812, 0.9629], ["Be", 0.039, 0.3722, 0.9017], ["Be", 0.504, 0.3187, 0.7468], ["Be", 0.3932, 0.0593, 0.7237], ["O", 0.1934, 0.923, 0.7906], ["La", 0.4715, 0.6471, 0.9248], ["O", 0.6146, 0.7938, 0.6496], ["O", 0.1586, 0.0631, 0.9088], ["O", 0.9576, 0.0384, 0.6527], ["Be", 0.1516, 0.5561, 0.9462], ["O", 0.1523, 0.6878, 0.783], ["Be", 0.3603, 0.3393, 0.9489], ["Be", 0.5449, 0.2864, 0.8038], ["Be", 0.843, 0.0745, 0.6653], ["O", 0.3323, 0.9582, 0.6961], ["La", 0.1395, 0.508, 0.7388], ["Be", 0.8113, 0.8165, 0.7197], ["Be", 0.3491, 0.3899, 0.8834], ["O", 0.4614, 0.961, 0.9589], ["O", 0.3639, 0.56, 0.7016], ["O", 0.8885, 0.3412, 0.913], ["O", 0.7784, 0.5149, 0.9201], ["Be", 0.6934, 0.3918, 0.8481], ["O", 0.1762, 0.4978, 0.9183], ["O", 0.1744, 0.8241, 0.6508], ["Be", 0.7337, 0.1114, 0.7908], ["O", 0.7328, 0.0916, 0.7532], ["O", 0.2156, 0.283, 0.8675], ["Be", 0.1932, 0.3635, 0.9286], ["O", 0.6036, 0.9402, 0.9076], ["Be", 0.6368, 0.2962, 0.7076], ["O", 0.9691, 0.8934, 0.7027], ["O", 0.654, 0.8101, 0.9587], ["O", 0.6802, 0.678, 0.9042], ["Be", 0.1765, 0.6784, 0.6617], ["Be", 0.9985, 0.4366, 0.6829], ["O", 0.3148, 0.6669, 0.6506], ["Be", 0.2792, 0.9714, 0.6648], ["O", 0.9285, 0.7426, 0.7808], ["O", 0.6498, 0.637, 0.7832], ["Be", 0.0164, 0.0212, 0.6829], ["O", 0.8481, 0.1819, 0.9603], ["O", 0.295, 0.1162, 0.6511], ["O", 0.9086, 0.431, 0.7111], ["O", 0.3158, 0.1813, 0.9585], ["O", 0.1557, 0.1575, 0.6917], ["O", 0.3267, 0.7457, 0.7335], ["O", 0.1532, 0.6705, 0.6952], ["O", 0.0577, 0.2413, 0.914], ["O", 0.802, 0.1753, 0.6505], ["Be", 0.8489, 0.4451, 0.8963], ["O", 0.9865, 0.5784, 0.8804], ["Be", 0.614, 0.5835, 0.8768], ["Be", 0.6666, 0.6754, 0.6617], ["Be", 0.4019, 0.7115, 0.7089], ["La", 0.8318, 0.1578, 0.8598], ["Be", 0.6896, 0.2128, 0.6624], ["Be", 0.8357, 0.3845, 0.8036], ["O", 0.9419, 0.021, 0.8836], ["O", 0.279, 0.5044, 0.8332], ["O", 0.1632, 0.838, 0.9598], ["O", 0.041, 0.38, 0.865], ["O", 0.9727, 0.1841, 0.725], ["O", 0.0175, 0.5281, 0.6534], ["Be", 0.4681, 0.8334, 0.834], ["Be", 0.4671, 0.0513, 0.8125], ["O", 0.5035, 0.8432, 0.6918], ["O", 0.9079, 0.4414, 0.77], ["O", 0.2333, 0.3685, 0.962], ["O", 0.3884, 0.1949, 0.7272], ["Be", 0.9939, 0.0911, 0.749], ["O", 0.3451, 0.3831, 0.9168], ["Be", 0.4686, 0.8067, 0.6577], ["O", 0.9555, 0.8044, 0.9167], ["O", 0.6723, 0.5087, 0.8597], ["Be", 0.622, 0.4272, 0.6635], ["O", 0.7924, 0.6663, 0.7325], ["La", 0.9308, 0.6588, 0.6916], ["Be", 0.1758, 0.3865, 0.8534], ["O", 0.0036, 0.0628, 0.8289], ["O", 0.5247, 0.4678, 0.9579], ["Be", 0.7088, 0.9334, 0.7644], ["O", 0.9654, 0.5145, 0.8231], ["O", 0.6055, 0.1593, 0.6907], ["Be", 0.2516, 0.8285, 0.7985], ["Be", 0.0485, 0.5384, 0.7943], ["Be", 0.1106, 0.164, 0.8922], ["O", 0.7854, 0.3494, 0.8655], ["O", 0.5179, 0.4742, 0.7356], ["Be", 0.1063, 0.2659, 0.7072], ["Be", 0.9607, 0.4663, 0.8555], ["Be", 0.1786, 0.0725, 0.9421], ["O", 0.1075, 0.3914, 0.688], ["O", 0.5572, 0.5128, 0.651], ["Be", 0.8618, 0.5257, 0.9518], ["O", 0.4796, 0.9587, 0.6496], ["La", 0.8479, 0.6722, 0.8272], ["O", 0.8575, 0.2441, 0.8082], ["O", 0.0293, 0.98, 0.9605], ["Be", 0.651, 0.8478, 0.6862], ["O", 0.376, 0.8872, 0.8196], ["O", 0.1162, 0.8159, 0.7351], ["Be", 0.6795, 0.8619, 0.827], ["O", 0.1237, 0.0639, 0.7456], ["O", 0.595, 0.117, 0.7921], ["O", 0.6646, 0.3276, 0.648], ["Be", 0.4879, 0.9441, 0.9264], ["O", 0.4299, 0.1613, 0.8224], ["Be", 0.6473, 0.4466, 0.9445], ["Be", 0.0308, 0.9291, 0.8937], ["Be", 0.8876, 0.3216, 0.9456], ["Be", 0.5452, 0.8845, 0.877], ["Be", 0.6492, 0.5674, 0.716], ["Be", 0.6068, 0.1266, 0.7567], ["Be", 0.9942, 0.2823, 0.7907], ["Be", 0.9161, 0.0475, 0.8029], ["O", 0.1178, 0.4328, 0.7889], ["Be", 0.0722, 0.9253, 0.7296], ["O", 0.6983, 0.3838, 0.8142], ["O", 0.6541, 0.2955, 0.7416], ["O", 0.5213, 0.7332, 0.8205], ["O", 0.6751, 0.7203, 0.6962], ["Be", 0.2409, 0.188, 0.7261], ["O", 0.0092, 0.1582, 0.7802], ["Be", 0.939, 0.9441, 0.8528]]}, "definitions": "The barrier for holes is the channel's valence edge less the insulator's, and that for electrons is the insulator's conduction edge less the channel's. By our own rule, the glass's valence edge passes over one filled level for every 20 anions, which in oxides usually puts it 0.2 to 0.7 eV under the highest, and with nitrogen can put it further. Its conduction edge passes over up to as many empty levels that are spread over fewer than ten atoms.", "run_times": ["r²SCAN and HSE06 on the channel's crystal (4 atoms): 11 s on 16 vCPUs (Intel Xeon).", "melt, quench and vibrations of the glass with PET-MAD, 6 runs (133 atoms): 3,466 to 3,728 s each on 4 vCPUs (AMD EPYC).", "r²SCAN relaxation of the glass in the DFT code, 6 runs (133 atoms): 137 to 280 s each on 16 vCPUs (Intel Xeon).", "levels of the glass in the DFT code, once with HSE06 and twice with dielectric-dependent PBE0, 6 runs (133 atoms): 236 to 399 s each on 16 vCPUs (Intel Xeon).", "melt and quench of the insulator on the channel with PET-MAD, 10 runs (333 atoms): 1,133 to 2,288 s each on 16 vCPUs (AMD EPYC, Intel Xeon).", "r²SCAN relaxation of the stack in the DFT code, 10 runs (423 atoms): 355 to 761 s each on 16 vCPUs (Intel Xeon)."]}